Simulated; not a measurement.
{"formula": "NaSrInF6", "space_group": "P-31c", "property": "relaxed structure and formation energy", "method": {"name": "r²SCAN", "program": "dft", "known_error": "On oxides and halides in our tests, it missed measured formation enthalpies by 0.07 eV per atom and volumes by 1% on average. Its competing phases and elements may have used any of our builds. Put on one zero, their energies agreed within 0.13 meV per atom in nine of ten, but about one magnetic run in fifty ended in another state."}, "notes": ["A learned potential took the relaxation's first steps, and DFT finished it. No distortion of lower symmetry was looked for, except any that an order of spins or orbitals brings, so the crystal may be unstable against one.", "The hull is built from a list of measured and predicted phases of these elements, in the same method. Most of those were relaxed by a learned potential and then loosely by DFT, which in a few left the potential's cell as it was.", "The formation energy is relative to bcc Na, fcc Sr (ferromagnetic in r²SCAN, unlike the real metal; the moments lower that metal by about 8 meV per Sr atom), tetragonal In and F₂ molecules.", "Our list of phases has no other structure of this formula, so none was compared.", "The gap of a halide in r²SCAN is typically 25 to 35% too narrow, by our tests."], "structure": {"cell": {"a": 5.674, "c": 10.27}, "sites": [["Na", "2c", "1/3", "2/3", 0.25], ["Sr", "2b", 0, 0, 0], ["In", "2d", "2/3", "1/3", 0.25], ["F", "12i", 0.026, 0.3627, 0.6379]], "relaxed_in": "r²SCAN", "before_relaxation": {"source": "a calculated one from the Alexandria database", "space_group": "P-31c", "cell": {"a": 5.789, "c": 10.31}, "sites": [["Na", "2c", "1/3", "2/3", 0.25], ["Sr", "2b", 0, 0, 0], ["In", "2d", "2/3", "1/3", 0.25], ["F", "12i", 0.0281, 0.3617, 0.6373]]}}, "values": {"formation_energy_eV_per_atom": -3.327, "energy_above_hull_meV_per_atom": 32, "cohesive_energy_eV_per_atom": 4.5, "band_gap_eV": 6.42, "gap_is_direct": true, "least_direct_gap_eV": 6.42, "density_g_per_cm3": 3.94, "volume_Å3_per_atom": 15.91, "magnetic_order": "none", "dimensions_of_bonding": 3, "is_polar": false, "nearest_neighbours_Å": {"In–F": 2.08, "Na–F": 2.27, "Sr–F": 2.44}, "neighbours": {"Na": "6 F at 2.27 Å [NaF₆ octahedron, angles 78 to 97°]", "Sr": "6 F at 2.44 Å [SrF₆ octahedron]", "In": "6 F at 2.08 Å [InF₆ octahedron]", "F": "1 In at 2.08 Å, 1 Na at 2.27 Å and 1 Sr at 2.44 Å"}, "shortest_distances_of_other_pairs_Å": {"Na–In": 3.28}, "lowest_mixture_of_other_formulas": [{"formula": "Sr2InF7", "space_group": "P2_1/c", "share_of_atoms": 0.556, "formation_energy_eV_per_atom": -3.703, "structure_is_from": "the Materials Project"}, {"formula": "Na3InF6", "space_group": "P2_1/c", "share_of_atoms": 0.278, "formation_energy_eV_per_atom": -2.945, "structure_is_from": "the Materials Project"}, {"formula": "NaInF4", "space_group": "P2_1", "share_of_atoms": 0.167, "formation_energy_eV_per_atom": -2.9, "structure_is_from": "our own calculations"}], "energy_above_that_mixture_meV_per_atom": 32}, "notes_on_the_results": {"notes": ["Through its 6 F, Na shares edges with 3 In, and corners with 6 Sr. Through its 6 F, Sr shares corners with 6 Na and 6 In. Through its 6 F, In shares edges with 3 Na, and corners with 6 Sr.", "No moments survive from a start with parallel spins.", "The band gap is direct, at Γ."]}, "run_times": {"relaxation_and_ground_state": ["The learned potential PET-MAD, first guess at the structure, which DFT may not use (18 atoms): 10 s on 4 vCPUs (AMD EPYC).", "r²SCAN single point, 2 runs (18 atoms): 14 s (48 k-points, spin-polarised) and 30 s (196 k-points) on 4 vCPUs (Intel Xeon).", "r²SCAN relaxation (18 atoms, 48 k-points, 5 steps): 21 s on 4 vCPUs (Intel Xeon).", "r²SCAN single point with band energies, 2 runs (18 atoms, 48 k-points, bands at 35 k-points): 23 to 29 s each on 4 vCPUs (Intel Xeon).", "Together these used 8.5 vCPU-minutes."]}}